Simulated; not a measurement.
{"formula": "Nb9O21(PO4)", "space_group": "I-4", "property": "surface energy and band edges", "of": {"face": "(1 1 0)", "terminations": ["half a plane of O, with P at 0.16 Å beneath it as cut", "half a plane of O, with Nb at 0.52 Å beneath it as cut"]}, "method": {"name": "r²SCAN on a slab", "program": "dft"}, "notes": ["The cut leaves half of one plane on each side, and a face that ends in a whole plane can have very different values.", "The cut breaks 11.8 Nb–O (2.03 to 2.30 Å) and 2.4 P–O (1.54 Å) bonds per nm², for the two new faces together.", "The slab's two sides differ, so its energy and stress are their means, and any pair of numbers is in the order of the terminations.", "The slab is bare and stoichiometric. A learned potential (PET-OMat) chose its cut.", "The remaining notes are on the crystal's structure and ground state.", "The gap in r²SCAN is typically 20 to 30% too narrow, by our tests."], "caution": "Some of these results are doubtful; see the notes after them.", "structure": {"cell": {"a": 15.671, "c": 3.823}, "sites": [["Nb", "2a", 0, 0, 0], ["Nb", "8g", 0.1093, 0.2181, -0.0068], ["Nb", "8g", 0.1131, 0.6709, -0.0036], ["P", "2c", 0, 0.5, 0.25], ["O", "2b", 0, 0, 0.5], ["O", "8g", 0.0106, 0.7198, -0.0097], ["O", "8g", 0.0508, 0.4352, 0.469], ["O", "8g", 0.053, 0.116, -0.0023], ["O", "8g", 0.1128, 0.252, 0.4912], ["O", "8g", 0.1554, 0.3553, -0.0095], ["O", "8g", 0.1753, 0.7799, 0.0175]], "relaxed_in": "r²SCAN", "starting_structure": "a measured one from the Crystallography Open Database", "slab": {"atoms": 70, "thickness_A": 22.2, "surface_cell": {"a": 3.82, "b": 11.24, "gamma": 80.2}}}, "values": {"mean_surface_energy_J_per_m2": null, "ionisation_energy_eV": null, "electron_affinity_eV": null}, "ground_state": {"method": "r²SCAN", "program": "dft", "energy_above_hull_meV_per_atom": 0, "magnetic_order": "none"}, "notes_on_the_results": {"notes": ["As cut, the slab has an electric field inside, from a polar cut or from charge that passes between its sides, and it wasn't relaxed. Another termination of this face needn't have one. Such a field tilts a slab's levels, and makes its energy depend on its thickness. So its figures are unreliable, and none is given as a value."], "on_the_method": {"known_error": "None applies, since it gives no value."}}, "run_times": {"this_property": ["The learned potential PET-OMat, first guess at the structure, which DFT may not use (35 atoms): 13 s on 4 vCPUs (AMD EPYC).", "The learned potential PET-OMat, screening and relaxations of candidate slabs, 7 runs: from 11 s (at most 128 atoms) to 11 min (at most 128 atoms, 7 faces) on 16 vCPUs, summing to 42 min.", "r²SCAN single point, 24 runs: from 16 s (70 atoms, 4 k-points, cell with vacuum) to 13 min (175 atoms, 25 k-points, cell with vacuum) on 16 vCPUs (AMD EPYC), summing to 81 min.", "r²SCAN single point, 5 runs (35 atoms): from 50 s (32 k-points) to 79 s (48 k-points) on 4 vCPUs (AMD EPYC), summing to 5.3 min.", "r²SCAN single point, 2 runs (210 atoms, 25 k-points, cell with vacuum): 9.8 to 10 min each on 32 vCPUs (AMD EPYC).", "r²SCAN relaxation in a fixed cell, 7 runs (cell with vacuum): from 57 s (70 atoms, 10 k-points, 8 steps) to 15 min (175 atoms, 20 k-points, 11 steps) on 16 vCPUs (AMD EPYC), summing to 32 min.", "r²SCAN single point with band energies, 2 runs (cell with vacuum): 2.7 min (105 atoms, 12 k-points, bands at 21 k-points) and 5.0 min (175 atoms, 6 k-points, bands at 15 k-points) on 16 vCPUs (AMD EPYC).", "r²SCAN single point with band energies (35 atoms, 24 k-points, bands at 1 k-point): 30 s on 4 vCPUs (AMD EPYC).", "HSE06 single point with band energies (35 atoms, 24 k-points, bands at 4 k-points): 96 s on 16 vCPUs (AMD EPYC).", "HSE06 single point, 3 runs (cell with vacuum): from 2.0 min (70 atoms, 4 k-points) to 12 min (105 atoms, 6 k-points) on 16 vCPUs (AMD EPYC), summing to 20 min.", "Together these used 60 vCPU-hours.", "These runs were for 10 cuts of its faces together."]}}